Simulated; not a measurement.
{"formula": "Th2AlH4", "space_group": "I4/mcm", "property": "surface energy and work function", "of": {"face": "(1 1 0)", "terminations": ["half a plane of H, with Th at 0.38 Å beneath it as cut", "half a plane of H, with Th2H4 at 1.40 Å beneath it as cut"]}, "method": {"name": "r²SCAN on a slab", "program": "dft", "known_error": "In our r²SCAN tests, work functions were 0.2 eV too low on average and up to 0.7 (37 faces of 16 crystals), and five elements' mean surface energies within 21% of measurement; compounds' are untested."}, "notes": ["The surface stress is rough: in our test on one face of a metal, it went from 0.8 to 1.9 N/m with the mesh and the thickness.", "The cut leaves half of one plane on each side, and a face that ends in a whole plane can have very different values.", "The slab's two sides differ, so its energy and stress are their means, and any pair of numbers is in the order of the terminations.", "The slab is bare and stoichiometric. A learned potential (PET-OMat) chose its cut and starting positions, from which r²SCAN relaxed it, with its middle held. A reconstruction may have been missed, and no other thickness was tried.", "The values leave out spin–orbit coupling."], "caution": "Some of these results are doubtful; see the notes after them.", "values": {"mean_surface_energy_J_per_m2": 1.13, "work_function_eV": [2.9, 3.13], "mean_tensile_surface_stress_averaged_over_directions_N_per_m": -0.1, "outer_atoms_move_out_from_slab_middle_A": [{"H": -0.54}, {"H": -0.27}]}, "structure": {"cell": {"a": 7.645, "c": 6.501}, "sites": [["Th", "8h", 0.1646, 0.6646, 0], ["Al", "4a", 0, 0, 0.25], ["H", "16l", 0.1292, 0.6292, 0.35]], "relaxed_in": "r²SCAN", "starting_structure": "a calculated one from the Materials Project", "slab": {"atoms": 56, "thickness_A": 10.8, "surface_cell": {"a": 6.31, "b": 11.15, "gamma": 92.0}}}, "ground_state": {"method": "r²SCAN", "program": "dft", "energy_above_hull_meV_per_atom": 43, "magnetic_order": "none"}, "notes_on_the_results": {"notes": ["Relaxing forms new Al–H bonds of 1.85 Å in place of severed ones.", "It moves H atoms by up to 1.2 Å, so the values are of a face that has rearranged, and may no longer end as it was cut.", "The cut breaks 22.8 Th–H (2.31 to 2.46 Å), 11.4 Th–Al (3.29 Å) and 2.8 Th–Th (3.56 Å) bonds per nm², besides 17.1 Al–H (3.07 Å) and 2.8 H–H (1.95 Å) contacts, for the two new faces together.", "Another cut of this face gives 1.27 J/m², as the mean of its two sides."]}, "run_times": {"this_property": ["The learned potential PET-OMat, first guess at the structure, which DFT may not use (14 atoms): 7 s on 4 vCPUs (Intel Xeon).", "The learned potential PET-OMat, screening and relaxations of candidate slabs, 3 runs (at most 112 atoms): from 2.1 min (1 face) to 5.7 min (13 faces) on 16 vCPUs, summing to 10 min.", "r²SCAN relaxation in a fixed cell, 6 runs (cell with vacuum): from 47 s (28 atoms, 36 k-points, 6 steps) to 3.9 min (84 atoms, 18 k-points, 14 steps) on 16 vCPUs, summing to 11 min.", "r²SCAN single point, 11 runs: from 13 s (14 atoms, 972 k-points) to 2.7 min (56 atoms, 45 k-points, cell with vacuum) on 16 vCPUs, summing to 13 min.", "Together these used 9.1 vCPU-hours.", "These runs were for 6 cuts of its faces together."]}}